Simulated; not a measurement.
{"formula": "MgPd8Zn2", "space_group": "C2/m", "property": "plasma frequency and Fermi velocity", "method": {"name": "r²SCAN", "program": "The DFT code and BoltzTraP2 26.3.1", "known_error": "In our tests on 28 metals, its plasma frequencies missed the measured ones by 13% in the median and were mostly too high, most of all in the magnets Fe and FeSn, at 1.7 and 2.6 times the measured."}, "notes": ["BoltzTraP2 interpolated the bands from 7352 irreducible k-points. The sums over the Fermi surface are at 300 K, without spin–orbit coupling. The plasma frequency is Drude's, unscreened. All electrons are taken to have one mean free path λ, which isn't calculated. Correlations that make electrons heavier are left out."], "structure": {"cell": {"a": 13.701, "b": 4.001, "c": 6.198, "beta": 107.52}, "sites": [["Mg", "2a", 0, 0, 0], ["Pd", "4i", 0.1, 0, 0.4653], ["Pd", "4i", 0.1803, 0, 0.9211], ["Pd", "4i", 0.3547, 0, 0.7974], ["Pd", "4i", 0.4558, 0, 0.2718], ["Zn", "4i", 0.2758, 0, 0.3515]], "relaxed_in": "r²SCAN", "starting_structure": "a calculated one from the Alexandria database"}, "values": {"plasma_frequency_eV": 3.73, "rms_fermi_velocity_1e5_m_per_s": 4.12, "resistivity_times_mean_free_path_1e-16_ohm_m2": 17.4, "lowest_plasma_frequency_eV": 3.25, "highest_plasma_frequency_eV": 4.4, "resistivity_times_mean_free_path_along_best_axis_1e-16_ohm_m2": 13.9, "resistivity_times_mean_free_path_along_worst_axis_1e-16_ohm_m2": 24.2}, "ground_state": {"method": "r²SCAN", "program": "dft", "energy_above_hull_meV_per_atom": 18, "magnetic_order": "none"}, "notes_on_the_results": {"notes": ["The plasma frequency is 4.40 eV at 17° from the normal to the ab plane, 3.45 along b and 3.25 at 17° from a, with a root mean square of 3.73. On their own k-mesh, these sums have 0.46 states per eV and atom at the Fermi level.", "The resistivity times λ is 13.9 × 10⁻¹⁶ Ω m² at 17° from the normal to the ab plane, 16.9 along b and 24.2 at 17° from a, with a harmonic mean of 17.4."]}, "run_times": {"this_property": ["r²SCAN single point with band energies, 20 runs (11 atoms, 336 k-points): from 14 s (bands at 128 k-points) to 40 s (bands at 919 k-points) on 16 vCPUs (AMD EPYC), summing to 8.8 min.", "BoltzTraP2, band interpolation and Boltzmann transport, 4 runs (11 atoms): from 6 s (7 bands, 128 irreducible k-points) to 47 s (8 bands, 2,831 irreducible k-points) on 4 vCPUs (AMD EPYC), summing to 72 s.", "BoltzTraP2, band interpolation and Boltzmann transport (11 atoms, 8 bands, 7,352 irreducible k-points): 2.2 min on 32 vCPUs (Intel Xeon).", "Together these used 3.6 vCPU-hours."]}}